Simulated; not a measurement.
{"material": "Pd₅Al₃ with Pt on 6 of 20 Pd sites and Sb on 5 of 12 Al sites", "family": "alloyed compounds of solder joints and wire bonds", "design": {"compound": "Pd5Al3", "pad_additive": "Pt", "pad_percent": 30, "solder_additive": "Sb", "solder_percent": 40}, "formula": "Pd14Pt6Al7Sb5", "started_from": "a structure of the plain compound from a list of calculated crystals, which a learned potential may have relaxed", "space_group_of_that_start": "Pbam", "method": "r²SCAN, at 0 K, with the cell and atoms relaxed and without spin–orbit coupling", "check_against_measurements": {"summary": "For plain compounds the change of volume passed its check against diffraction, where differences between two missed by 1.6 percentage points (root mean square, 106 crystals), or 2.1 for those of Fe and Co (19). So did an additive's effect on it in alloys without Fe or Co, missing by 0.8 in 10 series. The heat was compared with calorimetry on 52 crystals, and on 11 additions, whose effects it missed by 3.7 kJ for each mole of atoms, against a bar of 2.5, and the energy above rivals is unchecked.", "properties": {"change of volume": {"bar": "missed, with an error in an additive's effect of 1.01 percentage points in alloys with Fe or Co, the only ones that missed, against a bar of 1 and 1.7 for predicting no change", "least_change_taken_as_resolved": "2.2 percentage points"}, "heat of reaction": {"bar": "missed, with an error in a change of 11 kJ for each mole of atoms, against a bar of 8 and 27 for predicting no change", "least_change_taken_as_resolved": "11.1 kJ/mol of atoms"}}}, "warnings": "The compound is in the lowest of the ordered structures that were tried, which isn't always the one that is known, and it may form only when hot or under pressure. Most measured compounds of Cu, Ni, Fe and Co give out more heat than is calculated, so a positive heat needn't mean that one doesn't form. The rivals are the elements and a list of binary compounds, calculated in the same way, with no solid solutions or ternary compounds. Phonons aren't tested.", "volume_change_on_forming_from_the_solid_elements_percent": -11.13, "heat_of_formation_kJ_per_mole_of_atoms": -62.05, "energy_above_its_rivals_kJ_per_mole_of_atoms": 9.36, "rivals_lowest_mixture_by_shares_of_the_atoms": {"Pd2Al": 0.131, "Pd8Sb3": 0.481, "PtAl": 0.35, "PtSb2": 0.037}, "largest_move_of_an_atom_on_relaxing_angstrom": 0.32, "largest_strain_of_the_cells_shape_percent": 1.6, "passes_the_test_of_stability": false, "test_of_stability": "On relaxing, no atom moves by over 0.6 Å and the cell's shape strains by at most 12%. The crystal also lies at most 5 kJ for each mole of atoms above its rivals, or, if the compound without additives already lies above its own rivals, at most 5 kJ more than that.", "volume_cubic_angstrom_per_atom": 15.832, "density_g_per_cm3": 11.335, "structure_before_relaxing": {"cell_angstrom": [[5.5679, -4.1844, 0.0], [5.5679, 4.1844, 0.0], [-5.5679, 0.0, 10.8747]], "symbols": ["Al", "Al", "Al", "Sb", "Al", "Sb", "Pt", "Pd", "Pt", "Pt", "Pd", "Pd", "Pd", "Pd", "Pd", "Pd", "Al", "Al", "Al", "Sb", "Sb", "Sb", "Pt", "Pt", "Pt", "Pd", "Pd", "Pd", "Pd", "Pd", "Pd", "Pd"], "fractional_positions": [[0.5, -0.0, 0.0], [0.5, 0.0, 0.5], [0.34766, 0.34766, 0.35785], [0.15234, 0.15234, 0.64215], [0.98981, 0.98981, 0.14215], [0.51019, 0.51019, 0.85785], [0.2101, 0.2101, 0.10633], [0.2899, 0.2899, 0.89367], [0.10377, 0.10377, 0.39367], [0.39623, 0.39623, 0.60633], [0.75, 0.25, 0.5], [0.25, 0.75, 0.0], [0.16566, 0.66566, 0.23264], [0.83434, 0.33434, 0.76736], [0.43302, 0.93302, 0.26736], [0.56698, 0.06698, 0.73264], [0.0, 0.5, 0.0], [-0.0, 0.5, 0.5], [0.84766, 0.84766, 0.35785], [0.65234, 0.65234, 0.64215], [0.48981, 0.48981, 0.14215], [0.01019, 0.01019, 0.85785], [0.7101, 0.7101, 0.10633], [0.7899, 0.7899, 0.89367], [0.60377, 0.60377, 0.39367], [0.89623, 0.89623, 0.60633], [0.25, 0.75, 0.5], [0.75, 0.25, 0.0], [0.66566, 0.16566, 0.23264], [0.33434, 0.83434, 0.76736], [0.93302, 0.43302, 0.26736], [0.06698, 0.56698, 0.73264]]}, "structure_after_relaxing": {"cell_angstrom": [[5.5044, -4.1648, 0.0062], [5.5044, 4.1648, 0.0062], [-5.4915, -0.0, 11.0433]], "symbols": ["Al", "Al", "Al", "Sb", "Al", "Sb", "Pt", "Pd", "Pt", "Pt", "Pd", "Pd", "Pd", "Pd", "Pd", "Pd", "Al", "Al", "Al", "Sb", "Sb", "Sb", "Pt", "Pt", "Pt", "Pd", "Pd", "Pd", "Pd", "Pd", "Pd", "Pd"], "fractional_positions": [[0.49556, -0.00461, 0.00828], [0.48946, -0.00444, 0.49068], [0.34475, 0.34475, 0.35156], [0.15134, 0.15134, 0.63966], [0.99648, 0.99648, 0.15283], [0.50834, 0.50834, 0.85382], [0.20673, 0.20673, 0.11009], [0.29713, 0.29713, 0.9149], [0.09599, 0.09599, 0.39122], [0.38487, 0.38487, 0.58006], [0.72859, 0.22394, 0.47895], [0.24239, 0.75112, 0.01598], [0.15444, 0.66687, 0.22894], [0.86195, 0.36219, 0.77539], [0.42842, 0.94272, 0.27355], [0.58244, 0.08586, 0.72128], [-0.00461, 0.49556, 0.00828], [-0.00444, 0.48946, 0.49068], [0.84365, 0.84365, 0.34764], [0.65272, 0.65272, 0.64161], [0.49765, 0.49765, 0.15521], [0.00802, 0.00802, 0.858], [0.71349, 0.71349, 0.11032], [0.80022, 0.80022, 0.9226], [0.60668, 0.60668, 0.40099], [0.88502, 0.88502, 0.58337], [0.22394, 0.72859, 0.47895], [0.75112, 0.24239, 0.01598], [0.66687, 0.15444, 0.22894], [0.36219, 0.86195, 0.77539], [0.94272, 0.42842, 0.27355], [0.08586, 0.58244, 0.72128]]}, "additives_sites": "One ordered arrangement, the lowest that the learned potential PET-MAD found on relaxing candidates. It also gave the starting volume.", "run_times": ["search of arrangements with the learned potential PET-MAD (32 atoms): 150 s on 16 vCPUs (AMD EPYC).", "r²SCAN relaxation of the cell, 2 runs (32 atoms): 593 to 654 s each on 16 vCPUs (AMD EPYC).", "r²SCAN bands in the DFT code (32 atoms): 122 s on 16 vCPUs (AMD EPYC)."]}